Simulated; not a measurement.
{"formula": "Tl4Y3BiS8", "space_group": "R-3m", "property": "effective masses", "method": {"name": "r²SCAN+rVV10 without spin–orbit coupling or phonons, as the bare bands' conductivity masses, averaged over each edge's carriers at 300 K", "program": "The DFT code and BoltzTraP2 26.3.1"}, "notes": ["A carrier's mass is the harmonic mean over directions.", "The distance to the next band is the least at one k-point, among the states within 0.1 eV of the edge.", "Spin–orbit coupling on its heavy atoms can change the masses markedly.", "The calculated cell is nearly 4 copies of a smaller one. That folds the bands, so the next band can be the same one, brought from another wavevector.", "The remaining notes are on the crystal's structure and ground state.", "Without spin–orbit coupling, the gap in r²SCAN+rVV10 of a compound of Pb, Bi or Po can be far wider than the real one, as it is in PbTe and Bi₂Te₃.", "With spin–orbit coupling a gap in r²SCAN+rVV10 is usually too narrow, so it needn't be nearer the real one than the gap without."], "caution": "Some of these results are doubtful; see the notes after them.", "values": {"electron_mass_mₑ": 0.4, "electron_masses_by_direction_mₑ": {"in the ab plane": 0.43, "along c": 0.34}, "electron_density_of_states_mass_mₑ": 0.68, "effective_density_of_conduction_states_at_300_K_per_cm3": 1.4e+19, "distance_to_the_next_conduction_band_eV": 0.0, "hole_mass_mₑ": 0.4, "hole_masses_by_direction_mₑ": {"in the ab plane": 0.59, "along c": 0.24}, "hole_density_of_states_mass_mₑ": 0.42, "effective_density_of_valence_states_at_300_K_per_cm3": 6.9e+18, "distance_to_the_next_valence_band_eV": 0.82}, "structure": {"cell": {"a": 8.046, "c": 22.292}, "sites": [["Tl", "3a", 0, 0, 0], ["Tl", "9e", 0.5, 0, 0], ["Y", "9d", 0.5, 0, 0.5], ["Bi", "3b", 0, 0, 0.5], ["S", "6c", 0, 0, 0.2332], ["S", "18h", 0.1632, 0.8368, 0.0989]], "relaxed_in": "r²SCAN+rVV10", "starting_structure": "a calculated one from the Alexandria database"}, "ground_state": {"method": "r²SCAN+rVV10", "program": "dft", "energy_above_hull_meV_per_atom": 0, "magnetic_order": "none"}, "notes_on_the_results": {"notes": ["Two bands meet at the conduction bottom, to within 5 meV."], "on_the_method": {"known_error": "Spin–orbit coupling takes much of this crystal's gap, so these masses can be far off, which our tests don't cover."}}, "run_times": {"this_property": ["r²SCAN+rVV10 single point with band energies, 6 runs (16 atoms, 25 k-points): from 5 s (bands at 19 k-points) to 38 s (bands at 320 k-points) on 16 vCPUs (Intel Xeon), summing to 2.4 min.", "BoltzTraP2, band interpolation and Boltzmann transport (16 atoms, 4 bands, 443 irreducible k-points): 9 s on 4 vCPUs (AMD EPYC).", "Together these used 38 vCPU-minutes."]}}